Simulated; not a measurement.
{"formula": "Na2CuInF7", "space_group": "Pnma", "property": "magnetic ground state among collinear orders", "method": {"name": "r²SCAN+U (U = 3 eV on Cu)", "program": "dft", "known_error": "It can choose the wrong order, or give one to a crystal that really has none, and on three antiferromagnets of divalent Cu in our tests, r²SCAN with a U made the strongest coupling 1.3 to 1.9 times the measured one. Its competing phases and elements may have used any of our builds. Put on one zero, their energies agreed within 0.13 meV per atom in nine of ten, but about one magnetic run in fifty ended in another state."}, "notes": ["The moments are spins alone, and a site's is that within a sphere whose radius is about 0.4 of its atom's shortest bond.", "A label such as F5 counts that element's sites, in the structure's order.", "In our tests on five chlorides and bromides, the gap in r²SCAN with a U was up to 1.5 eV too narrow. We have tested no fluoride, whose gap may be several eV too narrow."], "caution": "Some of these results are doubtful; see the notes after them.", "values": {"magnetic_order": "antiferromagnetic", "kind_of_order_is_decided_in_this_method": true, "net_moment_μB_per_formula_unit": 0.0, "site_moments_μB": {"Cu": [0.81, -0.81], "F5": [0.04, -0.04]}, "list_of_orders": [{"order": "the ground state's order (spins opposed in all of the Cu–Cu pairs at 3.64 Å, none at 6.37 Å and none at 7.29 Å)", "energy_meV_per_magnetic_atom": -5.5}, {"order": "spins opposed in all of the Cu–Cu pairs at 3.64 Å, half at 6.37 Å and none at 7.29 Å", "energy_meV_per_magnetic_atom": -5.4}, {"order": "spins opposed in all of the Cu–Cu pairs at 3.64 Å, all at 6.37 Å and none at 7.29 Å", "energy_meV_per_magnetic_atom": -5.4}, {"order": "spins opposed in half of the Cu–Cu pairs at 3.64 Å, none at 6.37 Å and all at 7.29 Å", "energy_meV_per_magnetic_atom": -2.7}, {"order": "parallel spins", "energy_meV_per_magnetic_atom": 0}]}, "structure": {"cell": {"a": 10.279, "b": 7.289, "c": 7.543}, "sites": [["Na", "4a", 0, 0, 0], ["Na", "4c", 0.2381, 0.25, 0.2774], ["Cu", "4b", 0, 0, 0.5], ["In", "4c", 0.2228, 0.25, 0.7509], ["F", "4c", 0.0769, 0.25, 0.5084], ["F", "4c", 0.1403, 0.25, 0.0048], ["F", "4c", 0.3465, 0.25, 0.5366], ["F", "8d", 0.1238, -0.005, 0.7329], ["F", "8d", 0.1369, 0.5521, 0.3419]], "relaxed_in": "r²SCAN+U (U = 3 eV on Cu)", "starting_structure": "a calculated one from the Materials Project"}, "ground_state": {"method": "r²SCAN+U", "program": "dft", "energy_above_hull_meV_per_atom": 0}, "notes_on_the_results": {"notes": ["By their coarse meshes of k-points, the list's energies can be several meV off.", "The crystal's relaxation moved far from the starting structure.", "Spins are opposed in all of the Cu–Cu pairs at 3.64 Å. The spins form alternating (010) layers, 3.6 Å apart.", "This is the lowest state found from 13 collinear starts. The list's distances and energies, per Cu, are from rougher runs with fewer k-points, on the structure relaxed from parallel spins. With the full k-points, and relaxed only where that promised a gain, this state lies 5.5 meV per Cu below parallel spins. Relaxing this order promised next to no gain, so its structure is the one to which the parallel start relaxed. The list leaves out further states, from −2.7 up.", "The electrons with a U may settle in several states, and this is the lowest that a search found in this cell."]}}